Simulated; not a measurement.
{"formula": "Cs2CoI5", "space_group": "I4mm", "property": "effective masses", "method": {"name": "r²SCAN+U+rVV10 without spin–orbit coupling or phonons, as the bare bands' conductivity masses, averaged over each edge's carriers at 300 K", "program": "The DFT code and BoltzTraP2 26.3.1", "known_error": "We have no test on magnets, whose masses depend strongly on the functional and the U."}, "notes": ["A carrier's mass is the harmonic mean over directions.", "The distance to the next band is the least at one k-point, among the states within 0.1 eV of the edge.", "A density-of-states mass is that of one band with both spins which would hold as many carriers.", "The moments are held in their order, which a real crystal may have lost at 300 K. Another order, even of nearly the same energy, can halve or double a heavy mass.", "These masses can depend strongly on the U, and with the same U two codes differed by a quarter in one of our tests. Real carriers in such a crystal may hop as small polarons, which are left out.", "Coordinates of k are in the reciprocal axes of the conventional cell.", "The remaining notes are on the crystal's structure and ground state.", "In our tests on five chlorides and bromides, the gap in r²SCAN with a U was up to 1.5 eV too narrow.", "With spin–orbit coupling a gap in r²SCAN+U+rVV10 is usually too narrow, so it needn't be nearer the real one than the gap without.", "r²SCAN+U+rVV10 can choose the wrong magnetic order, or give one to a crystal that really has none."], "caution": "Some of these results are doubtful; see the notes after them.", "structure": {"cell": {"a": 8.278, "c": 10.48}, "sites": [["Cs", "4b", 0, 0.5, 0], ["Co", "2a", 0, 0, 0.2061], ["I", "2a", 0, 0, 0.9489], ["I", "8c", 0.2251, 0.2251, 0.2515]], "relaxed_in": "r²SCAN+U+rVV10 (U = 2.3 eV on Co)", "starting_structure": "a guess, made by putting other elements into a known structure and scaling its cell"}, "values": {"electron_mass_mₑ": 1.1, "electron_masses_by_direction_mₑ": {"in the ab plane": 0.75, "along c": 8.9}, "electron_density_of_states_mass_mₑ": 1.5, "effective_density_of_conduction_states_at_300_K_per_cm3": 4.8e+19, "conduction_bottom_at": "zone-boundary point k = (0.5, 0.5, 0.5)", "distance_to_the_next_conduction_band_of_its_spin_eV": 3.87, "distance_to_the_conduction_bottom_of_the_other_spin_eV": 1.71, "hole_mass_mₑ": 0.68, "hole_masses_by_direction_mₑ": {"in the ab plane": 0.58, "along c": 1.0}, "hole_density_of_states_mass_mₑ": 2.0, "effective_density_of_valence_states_at_300_K_per_cm3": 7.1e+19, "valence_top_at": "Γ", "distance_to_the_next_valence_band_of_its_spin_eV": 0.0, "distance_to_the_valence_top_of_the_other_spin_eV": 0.11}, "ground_state": {"method": "r²SCAN+U+rVV10", "program": "dft", "energy_above_hull_meV_per_atom": 97, "magnetic_order": "ferromagnetic"}, "notes_on_the_results": {"notes": ["Spin–orbit coupling, which is left out, takes much of r²SCAN+U+rVV10's gap, so the real masses may be far from these, and even several times lighter.", "The gap of these bands, 0.17 eV, is well under HSE06's, 0.40, but HSE06 can overstate the gaps of such compounds, so either may be the nearer.", "The real crystal may be a metal, without these band edges."]}, "run_times": {"this_property": ["r²SCAN+U+rVV10 single point with band energies, 7 runs (8 atoms, 256 k-points, spin-polarised): from 24 s (bands at 1 k-point) to 2.6 min (bands at 320 k-points) on 16 vCPUs (Intel Xeon), summing to 11 min.", "BoltzTraP2, band interpolation and Boltzmann transport (8 atoms, 8 bands, 703 irreducible k-points): 16 s on 4 vCPUs (AMD EPYC).", "Together these used 3.0 vCPU-hours."]}}